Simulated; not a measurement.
{"property": "migration barrier of a dopant or an impurity", "host": "InP", "host_structure": "zinc-blende", "guest": "Pd", "defect": "interstitial Pd", "charge": 0, "unpaired_electrons": 0, "choice_of_charge": "A rough first look in r²SCAN tried the charges +2, +1 and 0, and set aside +2, for which it had no lowest form that held its carriers. This one was taken as the lowest of the rest over part of the gap. It needn't be the stable one at a given Fermi level.", "definition": "The highest point of the lowest path that was found on which the guest can travel without end in at least one direction, counted from the defect's lowest form (a form is a relaxed local minimum), at a fixed charge and spin. As for diffusion in equilibrium, the path needn't pass through that form, though a guest that starts there has to get out of it first. The guest may take a host atom's site while that atom stays beside it (within 3.3 Å for the lowest form, unless the path has a lower one, and about 4.7 Å on the way, or 0.3 Å more in the larger cell). It leaves out the energy to form the defect, and any trapping at others.", "method": "Plane-wave PAW DFT in our DFT code, on the host's r²SCAN lattice, with the supercell fixed and all atoms free. Forms were relaxed from many starts and joined by climbing-image elastic bands, in r²SCAN at 420 eV, in 64 sites with 2×2×2 k-points. The search then went on from its low forms and hops in 216 sites with one mean-value k-point. In all it took 40 relaxations and 21 bands in r²SCAN. r²SCAN's barrier is from single points on the deciding structures, at 520 eV with 2×2×2 k-points. HSE06's adds to each of those the change from r²SCAN to HSE06 in the 64-site cell, where both relaxed the forms and the bands. HSE06 had no search of its own. The barrier has no spin polarisation. Single points at 420 eV, with the searches' k-points, then tested the lowest form and the highest saddle against r²SCAN's triplet and, if that lay under 2.5 eV above, against a start with opposite spins. Warnings about magnetism can come from those. There is no zero-point, thermal, spin–orbit or added dispersion term.", "known_errors": "Against measured barriers of interstitials, r²SCAN missed 13 in covalent semiconductors, mostly silicon, by 0.11 eV on average (at worst 0.75 too low); 5 of H, Li and He in TiO₂, SnO₂ and In₂O₃ by 0.42 eV on average (at worst 1.15 too low); and 10 loosely measured ones, most in nitrides, by 0.43 eV on average (at worst 1.15 too low). HSE06 did about as well. None was of a halogen or in HfO₂, ZrO₂ or Al₂O₃, and a measured barrier can include trapping or be along a harder direction. The search can miss a lower form or path. A second one, with other random starts and twice the effort, moved 3 of 97 barriers by over 0.1 eV. VASP, on the same structures, came within 0.02 eV of 18 r²SCAN barriers of closed-shell defects in hosts with a gap, on average, and 0.11 at worst.", "migration_barrier_eV": {"r2SCAN": 0.58, "HSE06": 0.58}, "r2SCAN_barrier_is_for_travel": "in all three dimensions", "directions": {"about": "These are r²SCAN's as relaxed, and those by extent count from form A. Directions and planes are in the conventional cell, and stand for their equivalents, which together may span more dimensions than one path does. All but the lowest had a lighter search, and so are upper bounds.", "r2SCAN_barriers_by_extent_of_travel_eV": {"in all three dimensions": 0.59}}, "path": {"about": "Structures and energies here are r²SCAN's as relaxed, before the final single points, and energies count from form A. A letter stands for all of a form's copies by symmetry, and a hop may be taken either way. Up to five of the lowest forms are listed, with those on the path. Other atoms than those named may lie well off their sites.", "forms": {"A": {"r2SCAN_energy_eV": 0.0, "is": "Pd between the sites. Nearest to the guest are 3 P at 2.49 Å and 3 In at 2.72 to 2.73 Å."}}, "hops": [{"hop": 1, "between": ["A", "A"], "largest_moves": "Pd by 4.2 Å", "r2SCAN_energies_along_it_eV": [0.0, 0.04, 0.0, 0.14, 0.4, 0.59, 0.35, 0.16, 0.02, 0.04, 0.0], "is_the_highest": true}], "a_sequence_of_hops_that_repeats": [1], "at_the_highest_saddle": "Nearest to the guest are 1 P at 2.51 Å, 2 In at 2.60 Å, 2 In at 2.81 Å and 4 P at 2.99 to 3.00 Å."}, "r2SCAN_as_relaxed_by_sites_in_the_supercell_eV": {"64": 0.58, "216": 0.59, "64, for the larger cell's form and saddle": 0.58}, "structures": {"about": "The cells are the host's r²SCAN ones. The atoms are those within 4.5 Å of the guest, in Å from it, as r²SCAN relaxed them. The saddle needn't lie beside the lowest form.", "space_group": "F-43m (216)", "conventional_cell_ang": [[5.907, 0.0, 0.0], [0.0, 5.907, 0.0], [0.0, 0.0, 5.907]], "supercell_ang": [[0.0, -17.722, 0.0], [-17.722, 0.0, 0.0], [0.0, 0.0, -17.722]], "lowest_form": ["Pd 0.00 0.00 0.00", "P -1.13 1.90 -1.13", "P 1.90 -1.14 -1.13", "P -1.13 -1.14 1.90", "In 0.37 0.37 -2.67", "In -2.67 0.37 0.38", "In 0.37 -2.68 0.38", "P 1.84 1.84 1.85", "In 3.34 0.36 0.36", "In 0.36 3.34 0.36", "In 0.36 0.36 3.35", "P -1.12 -1.12 -4.09", "P -4.09 -1.12 -1.12", "P -1.12 -4.09 -1.12", "In -2.58 -2.58 -2.57"], "highest_saddle": ["Pd 0.00 0.00 0.00", "P 0.01 -0.01 -2.51", "In 1.65 1.64 -1.17", "In -1.64 -1.65 -1.17", "In -1.46 1.46 1.90", "In 1.47 -1.47 1.89", "P 0.04 2.96 0.40", "P -2.96 -0.04 0.40", "P 2.97 0.03 0.40", "P -0.03 -2.97 0.40", "P 0.01 -0.01 3.42", "In -1.46 1.46 -3.99", "In 1.47 -1.47 -3.99"]}, "warnings_in_any_run_including_those_set_aside": {"cutoff_below_recommended": "The cutoff of 420 eV is below the recommended 500 eV.", "lost_moment": "An atom or the cell lost its initial magnetic moment."}, "run_times": ["a first look at one charge, with several r²SCAN relaxations side by side, in our DFT code (65 atoms): 753 s on 16 vCPUs (AMD EPYC).", "a stretch of the search, which is many r²SCAN relaxations and elastic bands, in our DFT code, 2 runs (65 atoms): 1,020 to 6,123 s each on 16 vCPUs (AMD EPYC).", "r²SCAN single point, in our DFT code, 2 runs (65 atoms): 62 to 64 s each on 16 vCPUs (AMD EPYC).", "a stretch of the search, which is many r²SCAN relaxations and elastic bands, in our DFT code (217 atoms): 1,535 s on 32 vCPUs (AMD EPYC).", "r²SCAN single point, at the higher cutoff and on the finer mesh, in our DFT code, 2 runs (217 atoms): 435 to 597 s each on 16 vCPUs (AMD EPYC).", "relaxations in r²SCAN and then in HSE06, in our DFT code (65 atoms): 286 s on 16 vCPUs (AMD EPYC).", "elastic bands in r²SCAN and then in HSE06, with their ends' relaxations, in our DFT code (65 atoms): 1,212 s on 16 vCPUs (AMD EPYC).", "HSE06 single point, in our DFT code (65 atoms): 199 s on 16 vCPUs (AMD EPYC).", "r²SCAN single points that test a closed shell against spin-polarised states, in our DFT code (217 atoms): 530 s on 32 vCPUs (AMD EPYC).", "r²SCAN and HSE06 single points that test a closed shell against spin-polarised states, in our DFT code, 2 runs (65 atoms): 1,233 to 1,437 s each on 16 vCPUs (AMD EPYC)."]}